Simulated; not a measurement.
{"step": "SiH3CH2CHCH2* → SiH2CH2CHCH2* + H*", "face": "MnP-type RhSi(011)", "about": "Part of a network of reactions for the thermal atomic layer deposition of RhSi on itself. The slab was cut from the crystal at rev-vdW-DF2's lattice (a = 5.570, b = 3.107, c = 6.393 Å), and is 7.0 Å thick, with its lowest 50% of atoms held and Si outermost. In rev-vdW-DF2 it had the lowest surface energy of 38 endings of 9 low-index faces that aren't polar, each in its smallest cell, at chemical potentials midway between those of the film's equilibria with its two neighbouring solids. In rev-vdW-DF2's tests of this slab with Cl, CO and an adatom, a finer k-mesh than the energies' moved an energy of adsorption by up to 0.02 eV (1.2%), and more held layers by 0.05 eV (3.8%), where the percentages are of those energies' mean size. The film is taken to be this form of the crystal, though it may grow in another, or be amorphous.", "method": "Plane-wave PAW DFT in our DFT code. rev-vdW-DF2 made the structures and vibrations, from starts that learned potentials proposed, and r²SCAN+rVV10, optB88-vdW and RPBE are single points on those structures. optB88-vdW is close kin to rev-vdW-DF2, so their agreement shows little, and RPBE has no dispersion, so it binds large fragments too weakly. A star marks what is adsorbed. Each fragment is alone in its cell on a clean face, where a film that grows is crowded and rough. Energies are electronic, with no zero-point energy unless they say so. The slab is Rh48Si48, with its lowest 48 atoms held, in a cell of 1.58 nm² by 25 Å, with a dipole correction. Its k-mesh is 2×2 shifted for structures and 2×2 shifted for energies, which are extrapolated from a Gaussian smearing of 0.2 eV. Each energy had a search for lower electronic states. rev-vdW-DF2's also tested for a magnet, and the other methods have spin only where it found one. Wavenumbers are with the slab held still, so by the reduced mass the stretch of a bond to one of its atoms is too low, by up to about half where that atom is much the lighter. Reactants and products are each at their lowest found, and apart, from runs that aren't among those timed here. For a metal complex that any cycle doses, a whole silane, H2, O2, O3 and N2O, that is only among the forms in which it lands from the gas. Free molecules and solids were relaxed in rev-vdW-DF2 too, in cells and meshes of their own, and each method has one cutoff for them and the slab. Atoms count as bonded within 1.22 times the sum of their covalent radii plus 0.1 Å, and hollows of different stacking aren't told apart.", "search": "The learned potential PET-MAD began 18 scans and 40 guesses with the bonds half made, and refined the lowest, which it also tried at 24 other places. Another learned potential climbed from 32 copies of the lowest tops. DFT tried 3 of the lowest paths, and a lower one may exist. Moves between sites and conformers are taken to be faster than the step. One calculator jumped between all these structures, which is the likely cause of any warning on its trajectory's energy.", "known_errors": ["Against 15 barriers of small molecules on Ru, Rh, Ir and NiAl, derived from measurements (three are those of functionals that match molecular beams, one of them RPBE), the mean absolute error was 0.41 eV (46% of the mean size) in rev-vdW-DF2, 0.50 (55%) in r²SCAN+rVV10, 0.35 (39%) in optB88-vdW and 0.16 (18%) in RPBE. On average rev-vdW-DF2 put the 7 from the gas 0.56 eV (77%) too low, the 5 splittings on the surface 0.29 eV (31%) too low and the 3 recombinations 0.28 eV (22%) too high. In rev-vdW-DF2, 29 differences between them of over 0.2 eV (0.87 on average) were 58% off, and 86% had the right sign. So rev-vdW-DF2 missed our pass mark (0.2 eV and 25%, with differences under 50% off and 85% right in sign). RPBE met it. Trends between faces are barely tested. No measured case had a halogen, a precursor or a large ligand, or was on Mo or a silicide.", "A random 162 steps were searched again on PET-MAD alone, about three times as hard and from another seed. In rev-vdW-DF2 its top was over 0.1 eV lower (about 14% of a typical barrier) in 24, and that much higher in 11. Only 10 of the lower ones were converged saddles that lead to the products, and those were at most 0.5 eV lower.", "As a test of the program alone, VASP made r²SCAN+rVV10 single points on the same structures for 1099 steps of smaller fragments without spin. Its barriers differed from our DFT code's by a mean 0.004 eV (0.6% of their mean size), and by at most 0.03."], "outcome": "The top is a saddle that was converged on DFT's forces, with a negative curvature along its mode. DFT relaxations from its two sides gave the structures before and after it. Those could stop at 0.05 eV/Å, so either may be a shelf and no true minimum. The saddle's mode hardly changes the reacting Si–H distance, so it's mainly another motion, such as a turn, a slide or an approach to the slab.", "top_above_the_reactants_eV": {"r²SCAN+rVV10": 0.12, "optB88-vdW": 0.22, "RPBE": 0.35}, "top_above_the_free_molecule_eV": {"r²SCAN+rVV10": -1.06, "RPBE": 0.25, "signs": "differ, but only by RPBE's"}, "reaction_energy_eV": {"rev-vdW-DF2": -1.17, "r²SCAN+rVV10": -1.34, "optB88-vdW": -0.96, "RPBE": -0.76, "range": "0.58 eV, 55% of their mean size (0.38 eV without RPBE)", "signs": "agree"}, "rates": {"about": "By transition-state theory, at kT/h over the highest in free energy of the top and the two sides, with no tunnelling, diffusion or count of equivalent paths. Where two fragments meet, a constant is per site, and is to be multiplied by both coverages. The adsorbate's atoms vibrate harmonically on a rigid slab, with imaginary modes and those under 50 cm⁻¹ raised to that, which understates the entropy of what is loosely bound.", "°C": [200, 300, 400], "forward": {"rev-vdW-DF2_zero_point_change_to_the_top_eV": 0.0, "rev-vdW-DF2_prefactor_over_the_top_at_300_°C_per_s": "3.2e+12", "log10_rate_constant_per_s": {"rev-vdW-DF2": [10.9, 11.2, 11.4], "r²SCAN+rVV10": [11.3, 11.5, 11.7], "optB88-vdW": [10.2, 10.6, 10.9], "RPBE": [8.8, 9.5, 9.9], "range": [2.5, 2.0, 1.8], "range_without_RPBE": [1.1, 0.9, 0.8]}}, "backward": {"rev-vdW-DF2_zero_point_change_to_the_top_eV": 0.0, "rev-vdW-DF2_prefactor_over_the_top_at_300_°C_per_s": "4.9e+13", "log10_rate_constant_per_s": {"rev-vdW-DF2": [-0.4, 2.1, 3.8], "r²SCAN+rVV10": [-1.9, 0.8, 2.8], "optB88-vdW": [1.0, 3.3, 4.9], "RPBE": [1.7, 3.9, 5.4], "range": [3.6, 3.1, 2.6], "range_without_RPBE": [2.9, 2.5, 2.1]}}, "from_the_gas": {"about": "Of an ideal gas that is trapped at every collision, and then either leaves or takes this step, on 15 sites a nm².", "collisions_per_site_and_s_at_10_Pa": [9500.0, 8600.0, 8000.0], "log10_chance_per_collision": {"rev-vdW-DF2": [0.0, 0.0, -0.1], "r²SCAN+rVV10": [0.0, 0.0, 0.0], "optB88-vdW": [0.0, 0.0, -0.1], "RPBE": [-9.1, -8.5, -8.1], "range": [9.1, 8.5, 8.1], "range_without_RPBE": [0.0, 0.0, 0.1]}}}, "in_rev-vdW-DF2": {"apart": {"SiH3CH2CHCH2*": "C to 1 Si (×2)", "SiH2CH2CHCH2*": "C to 1 Rh; C to 1 Si; Si to 2 Rh; H to 1 Rh", "H*": "H to 1 Si"}, "along_the_path": {"before": {"eV_against_the_top_on_the_structures_mesh": -0.03, "parting_Si9–H11_Å": 1.49, "bonded": "C to 1 Rh; C to 1 Si"}, "top": {"eV_against_the_top_on_the_structures_mesh": 0.0, "parting_Si9–H11_Å": 1.5, "bonded": "C to 1 Rh; C to 1 Si"}, "after": {"eV_against_the_top_on_the_structures_mesh": -0.69, "parting_Si9–H11_Å": 2.27, "bonded": "C to 1 Rh; C to 1 Si; Si to 1 Rh and 1 Si; H to 2 Rh; H to 1 Si"}}, "at_the_top": {"bonds_to_the_slab_Å": {"C1–Rh(s)": [2.22], "C4–Si(s)": [1.92]}, "own_bonds_Å": {"C1–C4": 1.54, "C4–C6": 1.54, "C6–Si9": 1.89, "Si9–H10": 1.5, "Si9–H11": 1.5, "Si9–H12": 1.5}, "bader_charge_e": -0.72, "bader_charges_e": {"C4": -0.59, "C6": -0.67, "Si9": 2.64}, "work_function_eV": {"clean": 4.84, "with_it": 4.63}, "d_band_centre_of_the_bonded_atoms_when_clean_eV": -2.06, "largest_move_of_a_slab_atom_Å": 0.25, "wavenumbers_cm-1": "39i 70 85 132 172 187 261 379 392 476 551 583 659 739 787 877 883 903 914 989 1003 1044 1069 1160 1176 1254 1361 1380 2074 2145 2153 2830 2881 2928 2950 3009", "structure_Å": "C1 0.00 0.00 1.39; H2 -1.09 0.18 1.42; H3 0.51 0.83 1.89; C4 0.34 -1.39 1.96; H5 -0.52 -1.83 2.50; C6 1.56 -1.34 2.89; H7 2.29 -0.60 2.50; H8 1.26 -0.97 3.88; Si9 2.53 -2.96 3.06; H10 1.62 -4.13 3.17; H11 3.37 -3.12 1.82; H12 3.43 -2.91 4.25; Rh(s) 0.78 0.10 -0.69; Si(s) 0.56 -2.20 0.24"}}, "notes": ["SiH3CH2CHCH2* is taken as it lands from the gas, with no full bond from its Si to the slab. A form with one may be much lower, and may be the one in which it lands on another face."], "doubts": ["Some of these results are doubtful; see the notes after them."], "notes_on_the_results": {"doubts": ["On PET-MAD the molecule broke as it landed in 7 of 56 tries, so it probably also has a faster way to split than this one."]}, "run_times": ["a search for a fragment's poses with the learned potential PET-MAD (108 atoms): 459 s on 16 vCPUs (AMD EPYC).", "a search for a step's saddles with the learned potential PET-MAD (108 atoms): 1,157 s on 16 vCPUs (AMD EPYC).", "rev-vdW-DF2 search for a saddle and its ends in our DFT code, with the learned potential PET-MAD choosing the steps, 2 runs (108 atoms): 432 to 1,244 s each on 16 vCPUs (AMD EPYC).", "rev-vdW-DF2 relaxation of a slab in our DFT code (96 atoms): 34 s on 16 vCPUs (AMD EPYC).", "rev-vdW-DF2 single point on a slab in our DFT code, with a search for lower electronic states, 3 runs (96 to 108 atoms): 30 to 251 s each on 16 vCPUs (AMD EPYC).", "r²SCAN+rVV10 single point on a slab in our DFT code, with a search for lower electronic states, 2 runs (96 to 108 atoms): 138 to 139 s each on 16 vCPUs (AMD EPYC).", "optB88-vdW single point on a slab in our DFT code, with a search for lower electronic states, 2 runs (96 to 108 atoms): 26 to 36 s each on 16 vCPUs (AMD EPYC).", "RPBE single point on a slab in our DFT code, with a search for lower electronic states, 2 runs (96 to 108 atoms): 19 to 27 s each on 16 vCPUs (AMD EPYC).", "searches for saddles and their ends with a learned potential, and not DFT (108 atoms): 20 s on one shared H100.", "rev-vdW-DF2 force constants of an adsorbate by finite differences in our DFT code, 2 runs (108 atoms): 579 to 831 s each on 16 vCPUs (AMD EPYC)."]}